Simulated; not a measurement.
{"formula": "Na3AcNp2Te6", "space_group": "C2/m", "property": "orbital make-up of the electronic states", "method": {"name": "r²SCAN+rVV10, with Löwdin's projections of the states", "program": "our DFT code", "known_error": "In our tests on 61 crystals, our DFT code and VASP agreed within 0.05 eV on a centre and 1 point on a share nine times in ten, but another choice of orbitals often changes a share by 10 to 60% of itself, and typically moves a centre by 0.1 eV, or by 0.3 for an early metal's d and 0.7 for a metal's p."}, "notes": ["Our DFT code projects the states on free atoms' orbitals, made orthogonal by Löwdin's method, and our own script averages over energy, so counts and shares are approximate.", "A shell's centre is the mean energy of the middle 80% of its filled states, over all its element's atoms, and its marks are the means around their 10% and 90% points. Its count includes its share of the bonds, so a formally empty shell has one too.", "Energies are from the valence-band top, and states are counted down to −12 eV, or −17 for Ac 6d, Np 6d, Te 5s and Te 5p. A shell may have gaps between its marks, so its centre is a mean and needn't be a level. Weight in a distant band can pull a mark far out, and the centre too.", "In reality the 5f states of Np are much changed by spin–orbit coupling and by correlation, which are left out, so their figures are only a rough guide.", "The shares of the highest filled and the lowest empty state are means over any states that are degenerate with them. Those within 0.3 eV can differ, since a flatter band nearby can outweigh that state.", "The rest of the states lies in shells that aren't named, such as most elements' outer s, or in no orbital, as between the atoms. Most metals' empty p shells aren't projected on, so their neighbours' counts and shares take in part of that weight.", "The d shells of Ac and Np are wide enough to take in part of the neighbours' states, so their weight in the filled states can be too high.", "The f shell of Ac is empty in the free atom, so its count is mixed in from other states, and its weight in the filled states depends much on the projection.", "These states are calculated without spin–orbit coupling, which would split Te 5p.", "The remaining notes are on the crystal's structure and ground state.", "A partly filled 5f shell has several states in r²SCAN, and a calculation can end in one that is up to 0.1 eV per atom above the lowest, with another gap and another ranking of the magnetic orders.", "The ground state's moments on neptunium are the spins alone, without the orbital moments that spin–orbit coupling brings. The real moments on neptunium, and their order, may be quite different, or they may vanish.", "With moments on an open 5f shell, the gap in r²SCAN+rVV10 was typically one to two thirds of HSE06's in our tests, both without spin–orbit coupling, which may narrow them.", "With spin–orbit coupling a gap in r²SCAN+rVV10 is usually too narrow, so it needn't be nearer the real one than the gap without.", "r²SCAN+rVV10 can choose the wrong magnetic order, or give one to a crystal that really has none."], "caution": "The crystal's structure or ground state is in some doubt; see the notes after the results.", "structure": {"cell": {"a": 7.953, "b": 13.807, "c": 7.882, "beta": 109.81}, "sites": [["Na", "2a", 0, 0, 0], ["Na", "4g", 0, 0.3364, 0], ["Ac", "2d", 0, 0.5, 0.5], ["Np", "4h", 0, 0.1672, 0.5], ["Te", "4i", 0.236, 0, 0.7456], ["Te", "8j", 0.2452, 0.1726, 0.2548]], "relaxed_in": "r²SCAN+rVV10", "starting_structure": "a calculated one from the Alexandria database"}, "values": {"filled_shells": {"Ac 6d": {"electrons_per_atom": 1.9, "centre_eV": null, "lower_mark_eV": null, "upper_mark_eV": -1.5}, "Ac 5f": {"electrons_per_atom": 0.4, "centre_eV": -2.97, "lower_mark_eV": -10.5, "upper_mark_eV": -1.0}, "Np 6d": {"electrons_per_atom": 1.9, "centre_eV": null, "lower_mark_eV": null, "upper_mark_eV": -1.7}, "Np 5f": {"electrons_per_atom": 4.2, "centre_eV": -0.76, "lower_mark_eV": -1.7, "upper_mark_eV": -0.4}, "Te 5s": {"electrons_per_atom": 1.7, "centre_eV": -10.64, "lower_mark_eV": -11.0, "upper_mark_eV": -10.1}, "Te 5p": {"electrons_per_atom": 4.7, "centre_eV": -2.26, "lower_mark_eV": -3.4, "upper_mark_eV": -1.3}}, "shares_within_0.3_eV_of_the_valence_band_top_percent": {"Np 5f": 64, "Te 5p": 30, "Np 6d": 2, "Ac 6d": 1, "Ac 5f": 1, "the rest": 1}, "shares_within_0.3_eV_of_the_conduction_band_bottom_percent": {"Np 6d": 39, "Np 5f": 26, "Ac 6d": 19, "Te 5p": 7, "the rest": 7}, "shares_of_the_highest_filled_state_percent": {"Np 5f": 53, "Te 5p": 44, "Ac 5f": 2, "the rest": 1}, "shares_of_the_lowest_empty_state_percent": {"Np 6d": 57, "Ac 6d": 25, "Te 5p": 8, "Np 5f": 1, "the rest": 9}, "other_spins_edge_below_the_valence_band_top_eV": 0.96, "other_spins_edge_above_the_conduction_band_bottom_eV": 0.35, "top_and_bottom_have_opposite_spins": false}, "ground_state": {"method": "r²SCAN+rVV10", "program": "our DFT code", "energy_above_hull_meV_per_atom": 3, "magnetic_order": "ferromagnetic", "kind_of_order_is_decided_in_this_method": false}, "notes_on_the_results": {"notes": ["Part of Ac 6d lies far down, among the s bands, which pull its lower mark down to −10.7 eV, and can pull its centre too, which comes out at −3.39 eV, so neither is given as a value.", "Part of Np 6d lies far down, among the s bands, which pull its lower mark down to −10.5 eV, and can pull its centre too, which comes out at −3.33 eV, so neither is given as a value.", "The remaining notes are on the crystal's structure and ground state.", "The magnetic order is undecided, since the states that were compared may fill their orbitals differently."]}, "run_times": {"this_property": ["Our DFT code, r²SCAN+rVV10 single point with density of states (12 atoms, 100 k-points, 648-point k-mesh for the density of states, spin-polarised): 11 min on 16 vCPUs (Intel Xeon)."]}}